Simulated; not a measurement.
{"material": "V₄As₃ on Ge(110)", "family": "metallic compounds on silicon and germanium", "design": {"semiconductor": "Ge", "face": "(110)", "contact": "V4As3"}, "name": "V₄As₃ on Ge(110)", "semiconductor": "Ge", "semiconductor_face": "(110)", "contact": "V4As3", "contact_structure": "relaxed from COD 1527137", "contact_space_group": "C2/m", "spin": "none, so any magnetic order is left out", "terminating_element": null, "segregated_element": null, "method": "Periodic cells of alternating semiconductor and contact, each with two interfaces and its own orientation of the contact, which takes the strain. The learned potential PET-MAD chose each cell's endings and arrangement. Our DFT code then relaxed all but the semiconductor's middle in r²SCAN (PAW, 480 eV). A barrier joins r²SCAN's Fermi level to the bulk's HSE06 band edges through the electrostatic potential in that middle, with spin–orbit coupling in the valence edge. It and the interface energy are means of the cell's two interfaces. The interface energy is against the bulk semiconductor and the strained contact, whose strain energy is the learned potential's, at the chemical potentials given, which are in the middle of any range that is left free, and against the pure element for any added atoms. That with no reservoir has each cell at the potentials that favour it least, of those that the two crystals allow. A relaxation has settled once its forces are under 0.12 eV/Å and the next step promises under 0.03 eV, or once they are under 0.35 eV/Å and two steps have gained under 0.03 eV.", "check_against_measurements": {"summary": "This method failed its comparison with measurements on such contacts. Against published barriers of 12 compound contacts on Si and Ge, half of them sputtered nitrides and most with one reading, it was 0.30 eV off (root mean square). The difference between two contacts was 0.36 eV off, which is worse than the 0.26 eV of predicting none, and had the right sign in only 7 of 18 pairs that differ by 0.2 eV or more. Three of the nitrides, including the worst miss, had an amorphous layer at the interface, which the calculation lacks, but it fails without them too. SiGe and interface energies are unchecked. So these values are this method's, and aren't known to be a real contact's.", "properties": {}}, "known_limit": "In the comparison with measurements, six of the seven contacts on Ge whose electron barriers were calculated under 0.35 eV measure 0.49 to 0.60 eV. So a low calculated electron barrier on Ge, or a high one for holes, is probably not a real contact's.", "notes": ["arsenic's chemical potential is against its layers as r²SCAN relaxed them, which lie much further apart than in grey arsenic", "every interface is clean and at 0 K; the search lets the outer 3 to 4 Å of each crystal mix, which for a reactive metal can take up most or all of the contact, as that may be only 11 Å thick", "the search is short and can miss the lowest arrangement, and the barriers have no image lowering or band bending", "the k-mesh is shifted to leave out the zone's centre, so states at a band's very edge aren't sampled; a negative barrier means that the Fermi level lies in the band, and its size is rough", "VASP supplied the band edges' small steps from the k-mesh to the true extrema, and the spin–orbit shift"], "caution": "Some of these results are doubtful; see the notes after them.", "electron_barrier_eV": 0.66, "hole_barrier_eV": -0.01, "hse06_band_gap_eV": 0.65, "interface_energy_J_per_m2": 0.93, "interface_energy_with_no_reservoir_J_per_m2": 1.03, "values_are": "means over the cells", "cells_without_a_result": 0, "barrier_standard_error_eV": 0.07, "barrier_standard_error_is": "from the 0.14 eV by which such a contact's cells usually scatter", "chemical_potentials_against_the_elements_eV": {"Ge": 0.0, "V": -0.47, "As": -0.63}, "cells": [{"contact_face": "(001)", "contact_strains_percent": [1.7, -3.3], "area_angstrom2": 113.9, "formula": "As50Ge130V65", "electron_barrier_eV": 0.62, "hole_barrier_eV": 0.03, "interface_energy_J_per_m2": 0.93, "k_mesh": [4, 2, 1], "largest_force_eV_per_angstrom": 0.032, "relaxation_settled": true, "thickest_mixed_layer_angstrom": 0.0, "contact_atoms": 115, "contact_atoms_over_3.6_angstrom_from_the_semiconductors": 85, "structure_from_the_learned_potential": {"lattice_angstrom": [[4.013, 5.676, 0.0], [-12.04, 11.351, 0.0], [0.796, 3.1, 41.79]], "species": ["V", "V", "V", "V", "V", "V", "V", "V", "V", "V", "V", "V", "V", "V", "V", "As", "As", "As", "As", "As", "V", "V", "V", "V", "V", "As", "As", "As", "As", "As", "Ge", "Ge", "Ge", "Ge", "Ge", "Ge", "Ge", "Ge", "Ge", "Ge", "Ge", "Ge", "Ge", "Ge", "Ge", "Ge", "Ge", "Ge", "Ge", "Ge", "Ge", "Ge", "Ge", "Ge", "Ge", "Ge", "Ge", "Ge", "Ge", "Ge", "Ge", "Ge", "Ge", "Ge", "Ge", "Ge", "Ge", "Ge", "Ge", "Ge", "Ge", "Ge", "Ge", "Ge", "Ge", "Ge", "Ge", "Ge", "Ge", "Ge", "Ge", "Ge", "Ge", "Ge", "Ge", "Ge", "Ge", "Ge", "Ge", "Ge", "Ge", "Ge", "Ge", "Ge", "Ge", "Ge", "Ge", "Ge", "Ge", "Ge", "Ge", "Ge", "Ge", "Ge", "Ge", "Ge", "Ge", "Ge", "Ge", "Ge", "Ge", "Ge", "Ge", "Ge", "Ge", "Ge", "Ge", "Ge", "Ge", "Ge", "Ge", "Ge", "Ge", "Ge", "Ge", "Ge", "Ge", "Ge", "Ge", "Ge", "Ge", "Ge", "Ge", "Ge", "Ge", "Ge", "Ge", "Ge", "Ge", "Ge", "Ge", "Ge", "Ge", "Ge", "Ge", "Ge", "Ge", "Ge", "Ge", "Ge", "Ge", "Ge", "Ge", "Ge", "Ge", "Ge", "Ge", "Ge", "Ge", "Ge", "As", "As", "As", "As", "As", "V", "V", "V", "V", "V", "As", "As", "As", "As", "As", "V", "V", "V", "V", "V", "V", "V", "V", "V", "V", "V", "V", "V", "V", "V", "As", "As", "As", "As", "As", "V", "V", "V", "V", "V", "As", "As", "As", "As", "As", "V", "V", "V", "V", "V", "As", "As", "As", "As", "As", "V", "V", "V", "V", "V", "As", "As", "As", "As", "As", "V", "V", "V", "V", "V", "As", "As", "As", "As", "As", "V", "V", "V", "V", "V", "As", "As", "As", "As", "As"], "cartesian_positions_angstrom": [[-4.99, 8.907, -16.934], [-1.774, 7.802, -16.925], [-8.243, 10.055, -16.861], [1.416, 6.629, -16.908], [-11.467, 11.159, -16.842], [-4.028, 6.285, -16.405], [-0.996, 5.209, -16.407], [2.256, 4.01, -16.372], [-7.413, 7.448, -16.351], [-6.528, 14.221, -16.316], [-3.347, 3.748, -15.999], [-0.131, 2.539, -15.958], [-8.934, 12.786, -15.921], [-2.461, 10.583, -15.91], [-5.673, 11.696, -15.874], [-6.565, 9.554, -15.062], [-3.384, 8.428, -15.072], [-0.152, 7.303, -15.036], [-9.818, 10.671, -14.97], [2.967, 6.103, -14.969], [-5.652, 7.279, -14.569], [0.668, 5.004, -14.571], [-8.015, 15.212, -14.468], [-2.319, 6.222, -14.469], [-8.762, 8.451, -14.373], [-1.541, 3.719, -14.331], [1.697, 2.584, -14.265], [-7.051, 12.821, -14.169], [-4.578, 5.034, -14.19], [-3.845, 11.687, -14.082], [-2.093, 8.13, -12.286], [-7.904, 9.781, -12.242], [-5.888, 8.332, -12.238], [-6.099, 14.129, -12.061], [-3.93, 9.879, -12.082], [-7.915, 15.828, -12.053], [0.081, 4.726, -12.05], [-4.185, 4.043, -11.903], [2.011, 3.177, -11.862], [-1.881, 3.181, -11.882], [-8.057, 11.213, -10.196], [-6.04, 12.63, -10.101], [-9.967, 12.769, -10.104], [-3.966, 11.318, -10.086], [-6.029, 7.135, -10.073], [-2.091, 7.098, -10.035], [2.055, 7.191, -10.042], [0.036, 0.083, -10.001], [-4.096, 5.646, -10.008], [0.013, 5.846, -9.921], [-6.029, 14.118, -8.093], [-9.992, 14.17, -8.059], [-8.051, 9.914, -8.071], [-6.027, 8.515, -8.04], [-4.028, 9.953, -8.036], [-7.997, 15.608, -8.041], [-2.052, 8.506, -8.024], [0.05, 4.278, -8.029], [-1.976, 2.884, -8.008], [-4.042, 4.235, -8.01], [-6.02, 12.77, -6.02], [-2.007, 7.095, -6.02], [-6.02, 7.095, -6.02], [-10.033, 12.77, -6.02], [2.007, 7.095, -6.02], [-8.027, 11.351, -6.02], [-4.013, 5.676, -6.02], [-4.013, 11.351, -6.02], [0.0, 0.0, -6.02], [0.0, 5.676, -6.02], [-8.027, 9.932, -4.013], [-4.013, 4.257, -4.013], [-4.013, 9.932, -4.013], [-8.027, 15.608, -4.013], [0.0, 4.257, -4.013], [-6.02, 14.189, -4.013], [-2.007, 8.514, -4.013], [-6.02, 8.514, -4.013], [-10.033, 14.189, -4.013], [-2.007, 2.838, -4.013], [-6.02, 12.77, -2.007], [-2.007, 7.095, -2.007], [-6.02, 7.095, -2.007], [-10.033, 12.77, -2.007], [2.007, 7.095, -2.007], [-8.027, 11.351, -2.007], [-4.013, 5.676, -2.007], [-4.013, 11.351, -2.007], [-12.04, 11.351, -2.007], [0.0, 5.676, -2.007], [-8.027, 9.932, 0.0], [-4.013, 4.257, 0.0], [-4.013, 9.932, 0.0], [-8.027, 15.608, 0.0], [0.0, 4.257, 0.0], [-6.02, 14.189, 0.0], [-2.007, 8.514, 0.0], [-6.02, 8.514, 0.0], [-10.033, 14.189, 0.0], [-2.007, 2.838, 0.0], [-6.02, 12.77, 2.007], [-2.007, 7.095, 2.007], [-6.02, 7.095, 2.007], [-10.033, 12.77, 2.007], [2.007, 7.095, 2.007], [-8.027, 11.351, 2.007], [-4.013, 5.676, 2.007], [-4.013, 11.351, 2.007], [0.0, 0.0, 2.007], [0.0, 5.676, 2.007], [-8.027, 9.932, 4.013], [-4.013, 4.257, 4.013], [-4.013, 9.932, 4.013], [-8.027, 15.608, 4.013], [0.0, 4.257, 4.013], [-6.02, 14.189, 4.013], [-2.007, 8.514, 4.013], [-6.02, 8.514, 4.013], [-10.033, 14.189, 4.013], [-2.007, 2.838, 4.013], [-6.02, 12.77, 6.02], [-2.007, 7.095, 6.02], [-6.02, 7.095, 6.02], [-10.033, 12.77, 6.02], [2.007, 7.095, 6.02], [-8.027, 11.351, 6.02], [-4.013, 5.676, 6.02], [-4.013, 11.351, 6.02], [0.0, 0.0, 6.02], [0.0, 5.676, 6.02], [-8.057, 15.562, 8.007], [-5.992, 14.211, 8.007], [-7.981, 9.938, 8.022], [1.956, 2.817, 8.027], [-4.006, 9.932, 8.039], [-2.039, 2.838, 8.038], [-6.004, 8.493, 8.033], [-0.044, 4.275, 8.058], [-1.983, 8.532, 8.07], [-4.006, 4.326, 8.091], [-10.045, 12.602, 9.922], [-5.934, 12.797, 10.003], [1.971, 7.007, 9.994], [-8.072, 16.931, 10.037], [-7.941, 11.348, 10.028], [-4.004, 11.311, 10.068], [-6.066, 7.125, 10.081], [-0.065, 5.672, 10.102], [-3.992, 5.811, 10.099], [-1.976, 7.228, 10.192], [-8.151, 15.268, 11.878], [-0.004, 3.915, 11.862], [-5.85, 14.4, 11.895], [-10.111, 13.722, 12.05], [-2.119, 2.617, 12.045], [-6.098, 8.569, 12.07], [-3.939, 4.313, 12.062], [-4.145, 10.113, 12.228], [-2.134, 8.662, 12.239], [-7.938, 10.316, 12.276], [-6.178, 6.77, 14.075], [-5.442, 13.426, 14.183], [-2.972, 5.644, 14.156], [0.317, 4.524, 14.254], [-8.481, 14.743, 14.33], [-1.261, 10.01, 14.373], [-7.704, 12.237, 14.461], [-2.014, 3.248, 14.453], [1.351, 2.106, 14.581], [-4.371, 11.18, 14.556], [-0.952, 1.006, 14.962], [-0.206, 7.79, 14.959], [-9.867, 11.156, 15.03], [-6.637, 10.034, 15.06], [-3.459, 8.909, 15.054], [-4.354, 6.763, 15.868], [-7.562, 7.877, 15.904], [-1.093, 5.674, 15.913], [2.142, 4.571, 15.951], [-6.674, 14.71, 15.994], [-3.494, 4.24, 16.308], [-2.624, 11.016, 16.345], [-0.268, 3.11, 16.364], [-9.014, 13.245, 16.401], [-5.988, 12.172, 16.398], [1.44, 7.298, 16.835], [-11.44, 11.83, 16.898], [-1.782, 8.403, 16.853], [-8.247, 10.653, 16.917], [-5.035, 9.549, 16.924], [-2.715, 6.236, 17.726], [-5.923, 7.356, 17.74], [-5.092, 14.139, 17.797], [-8.307, 15.301, 17.785], [0.516, 5.11, 17.749], [-4.902, 5.208, 18.395], [-4.096, 11.988, 18.408], [-7.309, 13.137, 18.446], [1.52, 2.944, 18.404], [-1.689, 4.091, 18.394], [-3.095, 9.772, 18.472], [-6.329, 10.907, 18.523], [-9.542, 12.055, 18.522], [-0.702, 1.858, 18.488], [0.12, 8.662, 18.45], [-3.985, 7.702, 19.247], [-7.166, 8.812, 19.296], [-10.379, 9.96, 19.272], [2.458, 5.442, 19.245], [-0.764, 6.582, 19.216], [-4.742, 5.748, 20.787], [-3.951, 12.538, 20.803], [-7.148, 13.695, 20.834], [1.688, 3.478, 20.809], [-1.524, 4.62, 20.79], [0.2, 9.08, 20.855], [-2.996, 10.209, 20.866], [-6.234, 11.348, 20.913], [-9.43, 12.476, 20.922], [-0.603, 2.265, 20.888], [-2.08, 7.863, 20.952], [-5.275, 9.021, 20.988], [-8.499, 10.134, 21.0], [-11.716, 11.263, 20.996], [1.123, 6.727, 20.973], [-2.864, 5.922, 22.51], [-6.075, 7.069, 22.488], [-5.245, 13.855, 22.538], [-8.467, 14.976, 22.564], [0.353, 4.764, 22.535], [-3.698, 3.827, 23.257], [-2.897, 10.65, 23.259], [-6.133, 11.785, 23.309], [-9.349, 12.897, 23.33], [-0.499, 2.673, 23.291], [-1.915, 8.421, 23.342], [-5.129, 9.571, 23.386], [-8.339, 10.675, 23.394], [-11.553, 11.792, 23.396], [1.295, 7.262, 23.378], [-4.132, 7.417, 23.992], [-7.317, 8.524, 24.049], [-6.513, 15.322, 24.061], [2.295, 5.095, 24.038], [-0.918, 6.256, 23.999]]}, "structure_relaxed_in_r2scan": {"lattice_angstrom": [[4.013, 5.676, 0.0], [-12.04, 11.351, 0.0], [0.846, 3.122, 41.759]], "species": ["V", "V", "V", "V", "V", "V", "V", "V", "V", "V", "V", "V", "V", "V", "V", "As", "As", "As", "As", "As", "V", "V", "V", "V", "V", "As", "As", "As", "As", "As", "Ge", "Ge", "Ge", "Ge", "Ge", "Ge", "Ge", "Ge", "Ge", "Ge", "Ge", "Ge", "Ge", "Ge", "Ge", "Ge", "Ge", "Ge", "Ge", "Ge", "Ge", "Ge", "Ge", "Ge", "Ge", "Ge", "Ge", "Ge", "Ge", "Ge", "Ge", "Ge", "Ge", "Ge", "Ge", "Ge", "Ge", "Ge", "Ge", "Ge", "Ge", "Ge", "Ge", "Ge", "Ge", "Ge", "Ge", "Ge", "Ge", "Ge", "Ge", "Ge", "Ge", "Ge", "Ge", "Ge", "Ge", "Ge", "Ge", "Ge", "Ge", "Ge", "Ge", "Ge", "Ge", "Ge", "Ge", "Ge", "Ge", "Ge", "Ge", "Ge", "Ge", "Ge", "Ge", "Ge", "Ge", "Ge", "Ge", "Ge", "Ge", "Ge", "Ge", "Ge", "Ge", "Ge", "Ge", "Ge", "Ge", "Ge", "Ge", "Ge", "Ge", "Ge", "Ge", "Ge", "Ge", "Ge", "Ge", "Ge", "Ge", "Ge", "Ge", "Ge", "Ge", "Ge", "Ge", "Ge", "Ge", "Ge", "Ge", "Ge", "Ge", "Ge", "Ge", "Ge", "Ge", "Ge", "Ge", "Ge", "Ge", "Ge", "Ge", "Ge", "Ge", "Ge", "Ge", "Ge", "Ge", "Ge", "As", "As", "As", "As", "As", "V", "V", "V", "V", "V", "As", "As", "As", "As", "As", "V", "V", "V", "V", "V", "V", "V", "V", "V", "V", "V", "V", "V", "V", "V", "As", "As", "As", "As", "As", "V", "V", "V", "V", "V", "As", "As", "As", "As", "As", "V", "V", "V", "V", "V", "As", "As", "As", "As", "As", "V", "V", "V", "V", "V", "As", "As", "As", "As", "As", "V", "V", "V", "V", "V", "As", "As", "As", "As", "As", "V", "V", "V", "V", "V", "As", "As", "As", "As", "As"], "cartesian_positions_angstrom": [[-5.004, 8.898, -16.918], [-1.816, 7.78, -16.881], [-8.28, 10.031, -16.823], [1.369, 6.625, -16.888], [-11.488, 11.156, -16.825], [-4.08, 6.28, -16.363], [-1.034, 5.191, -16.362], [2.256, 3.998, -16.331], [-7.384, 7.41, -16.314], [-6.534, 14.204, -16.274], [-3.387, 3.664, -15.996], [-0.166, 2.521, -15.912], [-8.975, 12.74, -15.907], [-2.519, 10.52, -15.878], [-5.686, 11.65, -15.842], [-6.592, 9.511, -15.021], [-3.452, 8.397, -15.02], [-0.185, 7.264, -14.972], [-9.858, 10.658, -14.917], [2.925, 6.083, -14.935], [-5.681, 7.263, -14.5], [0.619, 4.988, -14.56], [-8.031, 15.209, -14.439], [-2.375, 6.2, -14.43], [-8.809, 8.463, -14.358], [-1.606, 3.689, -14.301], [1.69, 2.583, -14.244], [-7.076, 12.797, -14.132], [-4.627, 4.968, -14.218], [-3.887, 11.686, -14.048], [-2.068, 8.146, -12.281], [-7.878, 9.741, -12.254], [-5.837, 8.366, -12.182], [-6.144, 14.107, -12.058], [-3.898, 9.892, -12.033], [-7.919, 15.832, -12.036], [0.142, 4.713, -12.02], [-4.181, 4.081, -11.873], [2.021, 3.142, -11.826], [-1.862, 3.249, -11.844], [-8.058, 11.176, -10.17], [-6.049, 12.613, -10.086], [-9.951, 12.744, -10.067], [-3.94, 11.345, -10.062], [-6.001, 7.17, -10.03], [-2.059, 7.116, -10.013], [2.061, 7.209, -10.032], [0.031, 0.082, -9.984], [-4.077, 5.677, -9.987], [0.038, 5.855, -9.91], [-6.033, 14.123, -8.084], [-9.996, 14.181, -8.05], [-8.049, 9.899, -8.048], [-6.016, 8.532, -8.014], [-4.016, 9.962, -8.024], [-7.997, 15.609, -8.032], [-2.042, 8.521, -8.012], [0.052, 4.293, -8.026], [-1.969, 2.89, -8.005], [-4.024, 4.239, -8.006], [-6.02, 12.77, -6.02], [-2.007, 7.095, -6.02], [-6.02, 7.095, -6.02], [-10.033, 12.77, -6.02], [2.007, 7.095, -6.02], [-8.027, 11.351, -6.02], [-4.013, 5.676, -6.02], [-4.013, 11.351, -6.02], [0.0, 0.0, -6.02], [0.0, 5.676, -6.02], [-8.027, 9.932, -4.013], [-4.013, 4.257, -4.013], [-4.013, 9.932, -4.013], [-8.027, 15.608, -4.013], [0.0, 4.257, -4.013], [-6.02, 14.189, -4.013], [-2.007, 8.514, -4.013], [-6.02, 8.514, -4.013], [-10.033, 14.189, -4.013], [-2.007, 2.838, -4.013], [-6.02, 12.77, -2.007], [-2.007, 7.095, -2.007], [-6.02, 7.095, -2.007], [-10.033, 12.77, -2.007], [2.007, 7.095, -2.007], [-8.027, 11.351, -2.007], [-4.013, 5.676, -2.007], [-4.013, 11.351, -2.007], [-12.04, 11.351, -2.007], [0.0, 5.676, -2.007], [-8.027, 9.932, 0.0], [-4.013, 4.257, 0.0], [-4.013, 9.932, 0.0], [-8.027, 15.608, 0.0], [0.0, 4.257, 0.0], [-6.02, 14.189, 0.0], [-2.007, 8.514, 0.0], [-6.02, 8.514, 0.0], [-10.033, 14.189, 0.0], [-2.007, 2.838, 0.0], [-6.02, 12.77, 2.007], [-2.007, 7.095, 2.007], [-6.02, 7.095, 2.007], [-10.033, 12.77, 2.007], [2.007, 7.095, 2.007], [-8.027, 11.351, 2.007], [-4.013, 5.676, 2.007], [-4.013, 11.351, 2.007], [0.0, 0.0, 2.007], [0.0, 5.676, 2.007], [-8.027, 9.932, 4.013], [-4.013, 4.257, 4.013], [-4.013, 9.932, 4.013], [-8.027, 15.608, 4.013], [0.0, 4.257, 4.013], [-6.02, 14.189, 4.013], [-2.007, 8.514, 4.013], [-6.02, 8.514, 4.013], [-10.033, 14.189, 4.013], [-2.007, 2.838, 4.013], [-6.02, 12.77, 6.02], [-2.007, 7.095, 6.02], [-6.02, 7.095, 6.02], [-10.033, 12.77, 6.02], [2.007, 7.095, 6.02], [-8.027, 11.351, 6.02], [-4.013, 5.676, 6.02], [-4.013, 11.351, 6.02], [0.0, 0.0, 6.02], [0.0, 5.676, 6.02], [-8.067, 15.558, 8.006], [-6.011, 14.208, 8.007], [-7.993, 9.926, 8.013], [1.953, 2.802, 8.027], [-4.019, 9.915, 8.016], [-2.038, 2.838, 8.033], [-6.019, 8.484, 8.025], [-0.039, 4.266, 8.051], [-1.986, 8.547, 8.049], [-4.002, 4.324, 8.086], [-10.076, 12.594, 9.913], [-5.96, 12.771, 9.99], [1.972, 7.015, 9.986], [-8.086, 16.914, 10.034], [-7.978, 11.332, 10.014], [-4.036, 11.278, 10.032], [-6.097, 7.103, 10.064], [-0.086, 5.704, 10.068], [-3.988, 5.834, 10.088], [-1.98, 7.272, 10.173], [-8.178, 15.2, 11.849], [-0.02, 3.956, 11.83], [-5.859, 14.367, 11.877], [-10.182, 13.735, 12.024], [-2.119, 2.617, 12.04], [-6.143, 8.557, 12.036], [-3.896, 4.341, 12.064], [-4.203, 10.082, 12.186], [-2.162, 8.706, 12.258], [-7.972, 10.303, 12.284], [-6.159, 6.764, 14.054], [-5.418, 13.483, 14.224], [-2.969, 5.654, 14.139], [0.303, 4.515, 14.249], [-8.44, 14.761, 14.306], [-1.237, 9.987, 14.364], [-7.671, 12.251, 14.436], [-2.019, 3.241, 14.443], [1.375, 2.111, 14.566], [-4.364, 11.187, 14.503], [-0.933, 1.016, 14.94], [-0.19, 7.79, 14.921], [-9.861, 11.186, 14.977], [-6.594, 10.052, 15.025], [-3.455, 8.939, 15.027], [-4.362, 6.8, 15.849], [-7.528, 7.931, 15.886], [-1.072, 5.709, 15.913], [2.158, 4.578, 15.918], [-6.66, 14.786, 16.003], [-3.513, 4.244, 16.28], [-2.665, 11.039, 16.32], [-0.265, 3.1, 16.337], [-9.013, 13.257, 16.368], [-5.967, 12.168, 16.37], [1.439, 7.292, 16.83], [-11.416, 11.824, 16.893], [-1.768, 8.417, 16.828], [-8.231, 10.668, 16.886], [-5.044, 9.55, 16.924], [-2.722, 6.227, 17.672], [-5.933, 7.337, 17.7], [-5.093, 14.128, 17.749], [-8.32, 15.286, 17.751], [0.518, 5.083, 17.704], [-4.891, 5.226, 18.435], [-4.092, 12.012, 18.452], [-7.288, 13.161, 18.495], [1.534, 2.953, 18.447], [-1.691, 4.105, 18.41], [-3.087, 9.787, 18.451], [-6.327, 10.927, 18.508], [-9.519, 12.066, 18.502], [-0.697, 1.865, 18.468], [0.12, 8.668, 18.434], [-3.988, 7.692, 19.169], [-7.164, 8.808, 19.211], [-10.38, 9.959, 19.202], [2.452, 5.429, 19.191], [-0.76, 6.564, 19.152], [-4.716, 5.782, 20.817], [-3.923, 12.578, 20.833], [-7.119, 13.734, 20.869], [1.712, 3.504, 20.841], [-1.506, 4.646, 20.812], [0.212, 9.085, 20.852], [-2.98, 10.212, 20.857], [-6.226, 11.355, 20.909], [-9.418, 12.482, 20.915], [-0.59, 2.27, 20.883], [-2.087, 7.834, 20.898], [-5.283, 8.989, 20.934], [-8.503, 10.109, 20.95], [-11.713, 11.246, 20.955], [1.122, 6.711, 20.926], [-2.839, 5.934, 22.565], [-6.054, 7.085, 22.556], [-5.217, 13.876, 22.598], [-8.445, 15.004, 22.615], [0.384, 4.787, 22.576], [-3.698, 3.826, 23.263], [-2.877, 10.641, 23.258], [-6.117, 11.782, 23.315], [-9.324, 12.9, 23.332], [-0.481, 2.676, 23.297], [-1.916, 8.408, 23.272], [-5.112, 9.556, 23.315], [-8.327, 10.667, 23.331], [-11.526, 11.788, 23.356], [1.302, 7.264, 23.318], [-4.111, 7.442, 24.017], [-7.284, 8.556, 24.066], [-6.481, 15.342, 24.094], [2.318, 5.135, 24.062], [-0.884, 6.284, 24.014]]}}, {"contact_face": "(100)", "contact_strains_percent": [2.3, -2.5], "area_angstrom2": 91.1, "formula": "As36Ge102V42", "electron_barrier_eV": 0.68, "hole_barrier_eV": -0.03, "interface_energy_J_per_m2": 1.13, "k_mesh": [4, 4, 1], "largest_force_eV_per_angstrom": 0.081, "relaxation_settled": true, "thickest_mixed_layer_angstrom": 0.0, "contact_atoms": 78, "contact_atoms_over_3.6_angstrom_from_the_semiconductors": 54, "structure_from_the_learned_potential": {"lattice_angstrom": [[8.027, 5.676, 0.0], [-8.027, 5.676, 0.0], [-6.131, 0.618, 39.188]], "species": ["V", "V", "V", "V", "V", "V", "V", "V", "V", "V", "V", "V", "As", "As", "As", "As", "As", "V", "As", "V", "V", "As", "As", "As", "Ge", "Ge", "Ge", "Ge", "Ge", "Ge", "Ge", "Ge", "Ge", "Ge", "Ge", "Ge", "Ge", "Ge", "Ge", "Ge", "Ge", "Ge", "Ge", "Ge", "Ge", "Ge", "Ge", "Ge", "Ge", "Ge", "Ge", "Ge", "Ge", "Ge", "Ge", "Ge", "Ge", "Ge", "Ge", "Ge", "Ge", "Ge", "Ge", "Ge", "Ge", "Ge", "Ge", "Ge", "Ge", "Ge", "Ge", "Ge", "Ge", "Ge", "Ge", "Ge", "Ge", "Ge", "Ge", "Ge", "Ge", "Ge", "Ge", "Ge", "Ge", "Ge", "Ge", "Ge", "Ge", "Ge", "Ge", "Ge", "Ge", "Ge", "Ge", "Ge", "Ge", "Ge", "Ge", "Ge", "Ge", "Ge", "Ge", "Ge", "Ge", "Ge", "Ge", "Ge", "Ge", "Ge", "Ge", "Ge", "Ge", "Ge", "Ge", "Ge", "Ge", "Ge", "Ge", "Ge", "Ge", "Ge", "Ge", "Ge", "Ge", "Ge", "As", "As", "As", "V", "V", "As", "V", "As", "As", "As", "As", "As", "V", "V", "V", "V", "V", "V", "V", "V", "V", "V", "V", "V", "As", "As", "As", "As", "As", "As", "V", "V", "V", "As", "As", "As", "V", "V", "V", "V", "V", "V", "As", "As", "As", "V", "V", "V", "As", "As", "As", "As", "As", "As"], "cartesian_positions_angstrom": [[-1.804, 1.996, -16.999], [-7.178, 5.772, -16.987], [-4.52, 3.897, -16.973], [6.4, 5.148, -16.298], [3.77, 7.025, -16.275], [1.058, 8.923, -16.259], [1.057, 3.234, -16.184], [-1.628, 5.144, -16.153], [-4.289, 6.977, -16.13], [1.317, 6.388, -15.461], [3.92, 4.455, -15.442], [-1.488, 8.197, -15.325], [-2.899, 3.295, -15.175], [-0.222, 1.402, -15.124], [-5.626, 5.183, -15.092], [2.658, 2.659, -14.4], [0.049, 4.664, -14.404], [0.042, 10.432, -14.386], [-2.728, 6.366, -14.285], [5.531, 6.687, -14.314], [2.882, 8.606, -14.249], [3.171, 6.188, -13.852], [0.466, 8.004, -13.825], [5.722, 4.262, -13.724], [-3.665, 4.37, -12.427], [-1.943, 2.521, -12.223], [0.053, 4.005, -12.041], [2.308, 2.891, -11.959], [0.354, 10.467, -11.98], [2.053, 8.732, -11.823], [4.691, 3.616, -11.501], [-0.083, 5.777, -10.251], [-3.978, 5.584, -10.19], [-2.172, 7.296, -10.194], [2.076, 6.989, -10.09], [-5.972, 7.016, -10.054], [4.154, 5.579, -10.011], [-2.029, 1.505, -9.991], [-0.058, 0.096, -9.868], [-0.012, 4.349, -8.13], [2.037, 8.448, -8.068], [-4.015, 4.273, -8.07], [2.005, 2.849, -8.062], [-2.014, 8.475, -8.027], [-2.003, 2.896, -7.996], [0.014, 9.877, -7.997], [4.03, 4.242, -7.977], [2.007, 7.095, -6.02], [-2.007, 7.095, -6.02], [6.02, 7.095, -6.02], [-6.02, 7.095, -6.02], [-4.013, 5.676, -6.02], [0.0, 0.0, -6.02], [0.0, 5.676, -6.02], [4.013, 5.676, -6.02], [-4.013, 4.257, -4.013], [0.0, 9.932, -4.013], [0.0, 4.257, -4.013], [4.013, 4.257, -4.013], [-2.007, 8.514, -4.013], [2.007, 2.838, -4.013], [2.007, 8.514, -4.013], [-2.007, 2.838, -4.013], [-2.007, 7.095, -2.007], [-6.02, 7.095, -2.007], [2.007, 7.095, -2.007], [6.02, 7.095, -2.007], [-8.027, 5.676, -2.007], [4.013, 5.676, -2.007], [-4.013, 5.676, -2.007], [0.0, 5.676, -2.007], [0.0, 9.932, 0.0], [4.013, 4.257, 0.0], [-4.013, 4.257, 0.0], [0.0, 4.257, 0.0], [2.007, 2.838, 0.0], [-2.007, 2.838, 0.0], [-2.007, 8.514, 0.0], [2.007, 8.514, 0.0], [-6.02, 7.095, 2.007], [6.02, 7.095, 2.007], [-2.007, 7.095, 2.007], [2.007, 7.095, 2.007], [4.013, 5.676, 2.007], [0.0, 5.676, 2.007], [-8.027, 5.676, 2.007], [-4.013, 5.676, 2.007], [4.013, 4.257, 4.013], [0.0, 4.257, 4.013], [0.0, 9.932, 4.013], [-4.013, 4.257, 4.013], [-2.007, 2.838, 4.013], [2.007, 8.514, 4.013], [2.007, 2.838, 4.013], [-2.007, 8.514, 4.013], [6.02, 7.095, 6.02], [2.007, 7.095, 6.02], [-6.02, 7.095, 6.02], [-2.007, 7.095, 6.02], [0.0, 5.676, 6.02], [-4.013, 5.676, 6.02], [4.013, 5.676, 6.02], [0.0, 0.0, 6.02], [-2.022, 8.528, 7.978], [1.993, 2.894, 7.996], [-4.016, 4.201, 7.996], [4.021, 4.294, 8.026], [0.001, 9.922, 8.064], [-0.029, 4.325, 8.071], [-2.003, 2.825, 8.069], [2.019, 8.424, 8.13], [-5.959, 6.997, 9.867], [-3.987, 5.591, 9.99], [-2.143, 7.193, 10.014], [-0.043, 0.077, 10.058], [-0.067, 5.78, 10.096], [4.178, 5.48, 10.188], [-2.037, 1.507, 10.185], [2.09, 6.996, 10.248], [-2.692, 9.157, 11.501], [-0.045, 4.026, 11.822], [1.666, 2.307, 11.977], [-0.308, 9.879, 11.964], [1.947, 8.764, 12.047], [-4.078, 4.568, 12.219], [-2.352, 2.726, 12.415], [-3.71, 8.508, 13.727], [1.542, 4.764, 13.825], [-1.16, 6.585, 13.849], [-0.877, 4.166, 14.253], [-3.524, 6.08, 14.306], [4.734, 6.404, 14.295], [1.968, 2.335, 14.388], [1.96, 8.103, 14.408], [-0.652, 10.111, 14.406], [-0.389, 1.909, 15.087], [-5.792, 5.688, 15.121], [-3.119, 3.799, 15.172], [3.496, 4.57, 15.328], [-1.91, 8.312, 15.446], [0.692, 6.378, 15.464], [6.302, 5.8, 16.139], [3.638, 7.634, 16.162], [0.955, 9.539, 16.189], [0.947, 3.852, 16.257], [-1.767, 5.752, 16.271], [-4.395, 7.627, 16.298], [-1.496, 3.197, 16.97], [1.16, 1.321, 16.982], [-4.213, 5.099, 16.996], [-0.368, 7.677, 17.242], [4.986, 3.922, 17.193], [2.335, 5.768, 17.195], [5.24, 7.072, 18.028], [2.551, 8.944, 18.035], [-0.138, 10.868, 18.03], [0.12, 5.497, 18.354], [-2.585, 7.416, 18.355], [2.802, 3.617, 18.36], [-2.334, 4.882, 18.644], [-5.028, 6.763, 18.666], [0.345, 2.99, 18.645], [0.39, 8.776, 19.274], [5.738, 4.965, 19.268], [3.089, 6.846, 19.257], [-1.828, 2.756, 19.926], [-4.507, 4.621, 19.921], [0.82, 0.873, 19.937], [0.905, 6.62, 20.519], [-1.788, 8.5, 20.54], [3.561, 4.717, 20.54], [-1.54, 5.963, 20.832], [-4.244, 7.882, 20.832], [1.101, 4.088, 20.829], [1.356, 10.123, 21.16], [6.696, 6.319, 21.166], [4.047, 8.197, 21.164], [-1.076, 3.788, 22.002], [-3.749, 5.708, 21.953], [1.573, 1.942, 22.0]]}, "structure_relaxed_in_r2scan": {"lattice_angstrom": [[8.027, 5.676, 0.0], [-8.027, 5.676, 0.0], [-6.124, 0.647, 39.163]], "species": ["V", "V", "V", "V", "V", "V", "V", "V", "V", "V", "V", "V", "As", "As", "As", "As", "As", "V", "As", "V", "V", "As", "As", "As", "Ge", "Ge", "Ge", "Ge", "Ge", "Ge", "Ge", "Ge", "Ge", "Ge", "Ge", "Ge", "Ge", "Ge", "Ge", "Ge", "Ge", "Ge", "Ge", "Ge", "Ge", "Ge", "Ge", "Ge", "Ge", "Ge", "Ge", "Ge", "Ge", "Ge", "Ge", "Ge", "Ge", "Ge", "Ge", "Ge", "Ge", "Ge", "Ge", "Ge", "Ge", "Ge", "Ge", "Ge", "Ge", "Ge", "Ge", "Ge", "Ge", "Ge", "Ge", "Ge", "Ge", "Ge", "Ge", "Ge", "Ge", "Ge", "Ge", "Ge", "Ge", "Ge", "Ge", "Ge", "Ge", "Ge", "Ge", "Ge", "Ge", "Ge", "Ge", "Ge", "Ge", "Ge", "Ge", "Ge", "Ge", "Ge", "Ge", "Ge", "Ge", "Ge", "Ge", "Ge", "Ge", "Ge", "Ge", "Ge", "Ge", "Ge", "Ge", "Ge", "Ge", "Ge", "Ge", "Ge", "Ge", "Ge", "Ge", "Ge", "Ge", "Ge", "As", "As", "As", "V", "V", "As", "V", "As", "As", "As", "As", "As", "V", "V", "V", "V", "V", "V", "V", "V", "V", "V", "V", "V", "As", "As", "As", "As", "As", "As", "V", "V", "V", "As", "As", "As", "V", "V", "V", "V", "V", "V", "As", "As", "As", "V", "V", "V", "As", "As", "As", "As", "As", "As"], "cartesian_positions_angstrom": [[-1.79, 1.979, -16.985], [-7.183, 5.763, -16.947], [-4.536, 3.884, -16.909], [6.405, 5.157, -16.295], [3.802, 7.024, -16.285], [1.056, 8.934, -16.25], [1.065, 3.247, -16.165], [-1.601, 5.139, -16.139], [-4.298, 6.972, -16.11], [1.321, 6.393, -15.455], [3.926, 4.446, -15.416], [-1.478, 8.223, -15.334], [-2.869, 3.287, -15.155], [-0.214, 1.429, -15.083], [-5.636, 5.204, -15.042], [2.654, 2.656, -14.372], [0.066, 4.659, -14.381], [-0.004, 10.46, -14.364], [-2.716, 6.374, -14.254], [5.544, 6.67, -14.285], [2.927, 8.614, -14.246], [3.17, 6.209, -13.848], [0.484, 8.028, -13.819], [5.713, 4.233, -13.702], [-3.634, 4.393, -12.444], [-1.909, 2.544, -12.213], [0.08, 4.024, -12.014], [2.314, 2.868, -11.936], [0.421, 10.516, -11.97], [2.061, 8.737, -11.826], [4.686, 3.6, -11.497], [-0.091, 5.787, -10.229], [-4.001, 5.575, -10.182], [-2.186, 7.285, -10.161], [2.074, 6.988, -10.094], [-5.996, 6.998, -10.033], [4.145, 5.57, -10.018], [-2.047, 1.507, -9.982], [-0.091, 0.082, -9.844], [-0.021, 4.339, -8.117], [2.041, 8.459, -8.066], [-4.013, 4.269, -8.065], [1.995, 2.854, -8.06], [-2.025, 8.481, -8.013], [-2.009, 2.894, -7.992], [0.007, 9.868, -7.985], [4.017, 4.244, -7.974], [2.007, 7.095, -6.02], [-2.007, 7.095, -6.02], [6.02, 7.095, -6.02], [-6.02, 7.095, -6.02], [-4.013, 5.676, -6.02], [0.0, 0.0, -6.02], [0.0, 5.676, -6.02], [4.013, 5.676, -6.02], [-4.013, 4.257, -4.013], [0.0, 9.932, -4.013], [0.0, 4.257, -4.013], [4.013, 4.257, -4.013], [-2.007, 8.514, -4.013], [2.007, 2.838, -4.013], [2.007, 8.514, -4.013], [-2.007, 2.838, -4.013], [-2.007, 7.095, -2.007], [-6.02, 7.095, -2.007], [2.007, 7.095, -2.007], [6.02, 7.095, -2.007], [-8.027, 5.676, -2.007], [4.013, 5.676, -2.007], [-4.013, 5.676, -2.007], [0.0, 5.676, -2.007], [0.0, 9.932, 0.0], [4.013, 4.257, 0.0], [-4.013, 4.257, 0.0], [0.0, 4.257, 0.0], [2.007, 2.838, 0.0], [-2.007, 2.838, 0.0], [-2.007, 8.514, 0.0], [2.007, 8.514, 0.0], [-6.02, 7.095, 2.007], [6.02, 7.095, 2.007], [-2.007, 7.095, 2.007], [2.007, 7.095, 2.007], [4.013, 5.676, 2.007], [0.0, 5.676, 2.007], [-8.027, 5.676, 2.007], [-4.013, 5.676, 2.007], [4.013, 4.257, 4.013], [0.0, 4.257, 4.013], [0.0, 9.932, 4.013], [-4.013, 4.257, 4.013], [-2.007, 2.838, 4.013], [2.007, 8.514, 4.013], [2.007, 2.838, 4.013], [-2.007, 8.514, 4.013], [6.02, 7.095, 6.02], [2.007, 7.095, 6.02], [-6.02, 7.095, 6.02], [-2.007, 7.095, 6.02], [0.0, 5.676, 6.02], [-4.013, 5.676, 6.02], [4.013, 5.676, 6.02], [0.0, 0.0, 6.02], [-2.01, 8.526, 7.975], [1.999, 2.903, 7.986], [-4.01, 4.202, 7.994], [4.032, 4.289, 8.014], [0.012, 9.917, 8.061], [-0.034, 4.313, 8.068], [-2.006, 2.826, 8.065], [2.028, 8.432, 8.117], [-5.929, 7.012, 9.846], [-3.972, 5.588, 9.986], [-2.137, 7.202, 10.021], [-0.023, 0.096, 10.036], [-0.065, 5.785, 10.097], [4.194, 5.488, 10.16], [-2.017, 1.521, 10.184], [2.1, 6.986, 10.231], [-2.679, 9.172, 11.5], [-0.052, 4.034, 11.828], [1.59, 2.253, 11.974], [-0.307, 9.902, 11.94], [1.928, 8.746, 12.02], [-4.11, 4.549, 12.217], [-2.382, 2.699, 12.448], [-3.705, 8.534, 13.707], [1.523, 4.737, 13.824], [-1.163, 6.557, 13.854], [-0.918, 4.151, 14.251], [-3.537, 6.097, 14.291], [4.723, 6.391, 14.259], [2.012, 2.304, 14.367], [1.941, 8.107, 14.386], [-0.646, 10.11, 14.377], [-0.384, 1.885, 15.049], [-5.805, 5.66, 15.09], [-3.15, 3.802, 15.16], [3.485, 4.541, 15.34], [-1.916, 8.32, 15.421], [0.688, 6.372, 15.46], [6.304, 5.792, 16.117], [3.608, 7.626, 16.145], [0.941, 9.517, 16.172], [0.95, 3.83, 16.256], [-1.795, 5.741, 16.291], [-4.398, 7.608, 16.301], [-1.483, 3.205, 16.917], [1.165, 1.327, 16.955], [-4.228, 5.11, 16.992], [-0.387, 7.671, 17.224], [4.987, 3.911, 17.188], [2.323, 5.759, 17.185], [5.243, 7.087, 17.997], [2.546, 8.955, 18.024], [-0.131, 10.875, 18.016], [0.095, 5.482, 18.35], [-2.597, 7.392, 18.385], [2.783, 3.61, 18.366], [-2.342, 4.857, 18.627], [-5.04, 6.771, 18.657], [0.33, 2.985, 18.625], [0.359, 8.766, 19.264], [5.744, 4.997, 19.26], [3.1, 6.852, 19.246], [-1.835, 2.736, 19.91], [-4.478, 4.642, 19.907], [0.808, 0.88, 19.924], [0.923, 6.638, 20.513], [-1.774, 8.552, 20.543], [3.58, 4.748, 20.545], [-1.52, 6.016, 20.787], [-4.211, 7.927, 20.82], [1.128, 4.123, 20.805], [1.363, 10.13, 21.146], [6.694, 6.322, 21.172], [4.04, 8.211, 21.153], [-1.076, 3.823, 21.982], [-3.729, 5.738, 21.946], [1.588, 1.975, 21.985]]}}, {"contact_face": "(001)", "contact_strains_percent": [2.6, -4.0], "area_angstrom2": 91.1, "formula": "As40Ge104V52", "electron_barrier_eV": 0.59, "hole_barrier_eV": 0.06, "interface_energy_J_per_m2": 0.99, "k_mesh": [4, 2, 1], "largest_force_eV_per_angstrom": 0.07, "relaxation_settled": true, "thickest_mixed_layer_angstrom": 0.0, "contact_atoms": 92, "contact_atoms_over_3.6_angstrom_from_the_semiconductors": 68, "structure_from_the_learned_potential": {"lattice_angstrom": [[4.013, 5.676, 0.0], [-12.04, 5.676, 0.0], [2.537, -0.098, 41.784]], "species": ["V", "V", "V", "V", "V", "V", "V", "V", "V", "V", "V", "V", "As", "As", "As", "As", "V", "V", "V", "V", "As", "As", "As", "As", "Ge", "Ge", "Ge", "Ge", "Ge", "Ge", "Ge", "Ge", "Ge", "Ge", "Ge", "Ge", "Ge", "Ge", "Ge", "Ge", "Ge", "Ge", "Ge", "Ge", "Ge", "Ge", "Ge", "Ge", "Ge", "Ge", "Ge", "Ge", "Ge", "Ge", "Ge", "Ge", "Ge", "Ge", "Ge", "Ge", "Ge", "Ge", "Ge", "Ge", "Ge", "Ge", "Ge", "Ge", "Ge", "Ge", "Ge", "Ge", "Ge", "Ge", "Ge", "Ge", "Ge", "Ge", "Ge", "Ge", "Ge", "Ge", "Ge", "Ge", "Ge", "Ge", "Ge", "Ge", "Ge", "Ge", "Ge", "Ge", "Ge", "Ge", "Ge", "Ge", "Ge", "Ge", "Ge", "Ge", "Ge", "Ge", "Ge", "Ge", "Ge", "Ge", "Ge", "Ge", "Ge", "Ge", "Ge", "Ge", "Ge", "Ge", "Ge", "Ge", "Ge", "Ge", "Ge", "Ge", "Ge", "Ge", "Ge", "Ge", "Ge", "Ge", "Ge", "Ge", "As", "As", "As", "As", "V", "V", "V", "V", "As", "As", "As", "As", "V", "V", "V", "V", "V", "V", "V", "V", "V", "V", "V", "V", "As", "As", "As", "As", "V", "V", "V", "V", "As", "As", "As", "As", "V", "V", "V", "V", "As", "As", "As", "As", "V", "V", "V", "V", "As", "As", "As", "As", "V", "V", "V", "V", "As", "As", "As", "As", "V", "V", "V", "V", "As", "As", "As", "As"], "cartesian_positions_angstrom": [[-0.593, 3.464, -16.98], [-9.606, 7.74, -16.94], [-6.598, 6.286, -16.911], [-3.634, 4.869, -16.886], [0.077, 0.661, -16.42], [-9.052, 4.982, -16.388], [-5.946, 3.476, -16.365], [-2.988, 2.072, -16.375], [-7.373, 9.292, -15.987], [-4.311, 7.792, -15.936], [1.73, 5.01, -15.934], [-1.279, 6.411, -15.902], [-2.051, 4.197, -15.087], [0.895, 2.794, -15.097], [-8.079, 7.078, -15.041], [-5.114, 5.57, -14.975], [-7.42, 4.687, -14.575], [-1.381, 1.791, -14.556], [-10.292, 6.157, -14.481], [-4.167, 3.141, -14.354], [-5.609, 9.145, -14.321], [-2.511, 7.779, -14.239], [-8.507, 10.75, -14.191], [0.446, 6.219, -14.128], [-10.114, 8.113, -12.289], [-1.911, 2.75, -12.235], [0.124, 4.253, -12.164], [-3.895, 4.295, -12.143], [-7.967, 4.635, -12.065], [-6.052, 3.014, -11.948], [-8.219, 9.722, -11.902], [-5.934, 8.82, -11.856], [0.056, 5.628, -10.105], [-1.963, 7.032, -10.099], [-2.026, 1.462, -10.092], [-3.997, 5.662, -10.102], [-5.977, 7.13, -10.058], [-10.104, 7.081, -10.041], [3.929, 5.653, -10.018], [-8.014, 5.79, -9.944], [-1.992, 8.472, -8.073], [-2.003, 2.837, -8.049], [-4.011, 4.255, -8.054], [-0.005, 4.277, -8.04], [1.97, 2.822, -8.031], [-5.995, 8.53, -8.029], [-7.991, 4.26, -8.025], [-8.053, 9.909, -8.02], [-6.02, 7.095, -6.02], [-2.007, 7.095, -6.02], [-10.033, 7.095, -6.02], [-2.007, 1.419, -6.02], [-8.027, 5.676, -6.02], [-4.013, 5.676, -6.02], [0.0, 0.0, -6.02], [0.0, 5.676, -6.02], [-8.027, 4.257, -4.013], [-4.013, 4.257, -4.013], [-8.027, 9.932, -4.013], [0.0, 4.257, -4.013], [-6.02, 8.514, -4.013], [-6.02, 2.838, -4.013], [2.007, 2.838, -4.013], [-2.007, 2.838, -4.013], [-6.02, 7.095, -2.007], [-2.007, 7.095, -2.007], [-10.033, 7.095, -2.007], [-2.007, 1.419, -2.007], [-8.027, 5.676, -2.007], [-4.013, 5.676, -2.007], [0.0, 0.0, -2.007], [0.0, 5.676, -2.007], [-8.027, 4.257, 0.0], [-4.013, 4.257, 0.0], [-8.027, 9.932, 0.0], [0.0, 4.257, 0.0], [-6.02, 8.514, 0.0], [-6.02, 2.838, 0.0], [2.007, 2.838, 0.0], [-2.007, 2.838, 0.0], [-6.02, 7.095, 2.007], [-2.007, 7.095, 2.007], [-10.033, 7.095, 2.007], [-2.007, 1.419, 2.007], [-8.027, 5.676, 2.007], [-4.013, 5.676, 2.007], [0.0, 0.0, 2.007], [0.0, 5.676, 2.007], [-8.027, 4.257, 4.013], [-4.013, 4.257, 4.013], [-8.027, 9.932, 4.013], [0.0, 4.257, 4.013], [-6.02, 8.514, 4.013], [-6.02, 2.838, 4.013], [2.007, 2.838, 4.013], [-2.007, 2.838, 4.013], [-6.02, 7.095, 6.02], [-2.007, 7.095, 6.02], [-10.033, 7.095, 6.02], [-2.007, 1.419, 6.02], [-8.027, 5.676, 6.02], [-4.013, 5.676, 6.02], [0.0, 0.0, 6.02], [0.0, 5.676, 6.02], [-8.055, 9.915, 8.028], [-5.997, 8.537, 8.018], [1.968, 2.834, 8.025], [-7.992, 4.272, 8.03], [-4.02, 4.256, 8.045], [-2.004, 8.494, 8.038], [-2.012, 2.839, 8.052], [-0.018, 4.295, 8.07], [-10.048, 6.978, 9.944], [-5.933, 7.114, 10.013], [-7.957, 5.691, 10.036], [3.97, 5.636, 10.057], [-3.996, 5.63, 10.085], [-2.023, 1.427, 10.096], [-0.045, 5.733, 10.096], [-2.064, 7.136, 10.098], [-8.11, 9.624, 11.858], [-5.829, 8.716, 11.899], [0.031, 4.076, 11.947], [-10.095, 8.136, 12.061], [-2.135, 2.802, 12.131], [-2.127, 8.509, 12.155], [-4.114, 4.342, 12.223], [-7.942, 4.652, 12.279], [-2.447, 6.531, 14.127], [-5.533, 7.685, 14.184], [0.514, 4.982, 14.235], [-8.433, 9.289, 14.323], [-1.834, 3.931, 14.357], [-7.758, 6.59, 14.469], [-4.634, 5.291, 14.549], [1.409, 2.395, 14.579], [-0.898, 1.512, 14.97], [-9.97, 5.678, 15.036], [-6.909, 4.285, 15.091], [-3.958, 2.884, 15.075], [-0.722, 6.348, 15.9], [-3.732, 7.743, 15.93], [2.311, 4.97, 15.938], [-6.667, 9.14, 15.986], [-3.032, 5.006, 16.37], [-0.072, 3.608, 16.362], [-9.0, 7.769, 16.384], [-6.091, 6.416, 16.412], [-2.382, 2.207, 16.882], [0.584, 0.789, 16.904], [-8.449, 5.01, 16.936], [-5.419, 3.61, 16.97], [-8.218, 9.853, 17.78], [0.804, 5.63, 17.774], [-2.206, 7.02, 17.784], [-5.19, 8.417, 17.829], [1.646, 3.3, 18.39], [-1.343, 4.716, 18.428], [-4.367, 6.113, 18.442], [-7.371, 7.528, 18.438], [-0.556, 2.348, 18.496], [-3.544, 3.755, 18.518], [-6.584, 5.168, 18.535], [-9.603, 6.599, 18.51], [2.726, 5.868, 19.268], [-0.303, 7.296, 19.293], [-3.278, 8.688, 19.318], [-6.31, 10.118, 19.281], [1.991, 3.855, 20.756], [-1.004, 5.285, 20.791], [-4.014, 6.682, 20.798], [-7.026, 8.119, 20.786], [-9.262, 7.034, 20.876], [-0.248, 2.791, 20.872], [-3.232, 4.187, 20.9], [-6.256, 5.62, 20.896], [-11.501, 5.971, 20.984], [-2.471, 1.691, 20.991], [-5.467, 3.122, 21.025], [-8.489, 4.534, 20.995], [-8.226, 9.639, 22.46], [0.838, 5.355, 22.486], [-2.189, 6.784, 22.51], [-5.193, 8.209, 22.498], [-8.93, 7.484, 23.24], [0.067, 3.222, 23.258], [-2.92, 4.629, 23.279], [-5.913, 6.054, 23.265], [-11.148, 6.537, 23.343], [-2.134, 2.26, 23.356], [-5.121, 3.673, 23.393], [-8.144, 5.121, 23.345], [2.743, 5.631, 24.0], [-0.267, 7.022, 24.013], [-3.284, 8.472, 24.004], [-6.312, 9.909, 23.955]]}, "structure_relaxed_in_r2scan": {"lattice_angstrom": [[4.013, 5.676, 0.0], [-12.04, 5.676, 0.0], [2.529, -0.1, 41.75]], "species": ["V", "V", "V", "V", "V", "V", "V", "V", "V", "V", "V", "V", "As", "As", "As", "As", "V", "V", "V", "V", "As", "As", "As", "As", "Ge", "Ge", "Ge", "Ge", "Ge", "Ge", "Ge", "Ge", "Ge", "Ge", "Ge", "Ge", "Ge", "Ge", "Ge", "Ge", "Ge", "Ge", "Ge", "Ge", "Ge", "Ge", "Ge", "Ge", "Ge", "Ge", "Ge", "Ge", "Ge", "Ge", "Ge", "Ge", "Ge", "Ge", "Ge", "Ge", "Ge", "Ge", "Ge", "Ge", "Ge", "Ge", "Ge", "Ge", "Ge", "Ge", "Ge", "Ge", "Ge", "Ge", "Ge", "Ge", "Ge", "Ge", "Ge", "Ge", "Ge", "Ge", "Ge", "Ge", "Ge", "Ge", "Ge", "Ge", "Ge", "Ge", "Ge", "Ge", "Ge", "Ge", "Ge", "Ge", "Ge", "Ge", "Ge", "Ge", "Ge", "Ge", "Ge", "Ge", "Ge", "Ge", "Ge", "Ge", "Ge", "Ge", "Ge", "Ge", "Ge", "Ge", "Ge", "Ge", "Ge", "Ge", "Ge", "Ge", "Ge", "Ge", "Ge", "Ge", "Ge", "Ge", "Ge", "Ge", "As", "As", "As", "As", "V", "V", "V", "V", "As", "As", "As", "As", "V", "V", "V", "V", "V", "V", "V", "V", "V", "V", "V", "V", "As", "As", "As", "As", "V", "V", "V", "V", "As", "As", "As", "As", "V", "V", "V", "V", "As", "As", "As", "As", "V", "V", "V", "V", "As", "As", "As", "As", "V", "V", "V", "V", "As", "As", "As", "As", "V", "V", "V", "V", "As", "As", "As", "As"], "cartesian_positions_angstrom": [[-0.609, 3.456, -16.958], [-9.621, 7.737, -16.903], [-6.631, 6.288, -16.872], [-3.676, 4.839, -16.832], [0.04, 0.667, -16.378], [-9.115, 4.972, -16.322], [-5.942, 3.461, -16.325], [-2.998, 2.053, -16.355], [-7.4, 9.198, -15.972], [-4.339, 7.755, -15.897], [1.687, 4.981, -15.904], [-1.275, 6.354, -15.886], [-2.084, 4.168, -15.045], [0.85, 2.781, -15.054], [-8.114, 7.039, -14.966], [-5.148, 5.531, -14.912], [-7.465, 4.685, -14.563], [-1.402, 1.775, -14.549], [-10.369, 6.184, -14.427], [-4.1, 3.085, -14.22], [-5.629, 9.069, -14.289], [-2.484, 7.751, -14.214], [-8.53, 10.692, -14.204], [0.408, 6.172, -14.072], [-10.105, 8.136, -12.273], [-1.898, 2.75, -12.214], [0.12, 4.285, -12.141], [-3.875, 4.318, -12.096], [-7.891, 4.602, -12.035], [-6.024, 2.954, -11.914], [-8.207, 9.753, -11.869], [-5.909, 8.866, -11.829], [0.064, 5.625, -10.069], [-1.953, 7.013, -10.048], [-2.028, 1.478, -10.073], [-4.006, 5.676, -10.045], [-5.975, 7.154, -10.039], [-10.072, 7.093, -10.022], [3.945, 5.69, -10.004], [-7.988, 5.796, -9.944], [-1.996, 8.489, -8.054], [-1.999, 2.843, -8.039], [-4.007, 4.246, -8.033], [0.006, 4.266, -8.023], [1.984, 2.828, -8.019], [-5.99, 8.545, -8.02], [-7.989, 4.278, -8.025], [-8.041, 9.918, -8.02], [-6.02, 7.095, -6.02], [-2.007, 7.095, -6.02], [-10.033, 7.095, -6.02], [-2.007, 1.419, -6.02], [-8.027, 5.676, -6.02], [-4.013, 5.676, -6.02], [0.0, 0.0, -6.02], [0.0, 5.676, -6.02], [-8.027, 4.257, -4.013], [-4.013, 4.257, -4.013], [-8.027, 9.932, -4.013], [0.0, 4.257, -4.013], [-6.02, 8.514, -4.013], [-6.02, 2.838, -4.013], [2.007, 2.838, -4.013], [-2.007, 2.838, -4.013], [-6.02, 7.095, -2.007], [-2.007, 7.095, -2.007], [-10.033, 7.095, -2.007], [-2.007, 1.419, -2.007], [-8.027, 5.676, -2.007], [-4.013, 5.676, -2.007], [0.0, 0.0, -2.007], [0.0, 5.676, -2.007], [-8.027, 4.257, 0.0], [-4.013, 4.257, 0.0], [-8.027, 9.932, 0.0], [0.0, 4.257, 0.0], [-6.02, 8.514, 0.0], [-6.02, 2.838, 0.0], [2.007, 2.838, 0.0], [-2.007, 2.838, 0.0], [-6.02, 7.095, 2.007], [-2.007, 7.095, 2.007], [-10.033, 7.095, 2.007], [-2.007, 1.419, 2.007], [-8.027, 5.676, 2.007], [-4.013, 5.676, 2.007], [0.0, 0.0, 2.007], [0.0, 5.676, 2.007], [-8.027, 4.257, 4.013], [-4.013, 4.257, 4.013], [-8.027, 9.932, 4.013], [0.0, 4.257, 4.013], [-6.02, 8.514, 4.013], [-6.02, 2.838, 4.013], [2.007, 2.838, 4.013], [-2.007, 2.838, 4.013], [-6.02, 7.095, 6.02], [-2.007, 7.095, 6.02], [-10.033, 7.095, 6.02], [-2.007, 1.419, 6.02], [-8.027, 5.676, 6.02], [-4.013, 5.676, 6.02], [0.0, 0.0, 6.02], [0.0, 5.676, 6.02], [-8.056, 9.901, 8.023], [-6.005, 8.527, 8.022], [1.97, 2.815, 8.028], [-8.003, 4.268, 8.021], [-4.02, 4.251, 8.04], [-2.012, 8.504, 8.025], [-2.012, 2.846, 8.034], [-0.01, 4.28, 8.055], [-10.071, 6.974, 9.95], [-5.948, 7.08, 10.008], [-7.986, 5.676, 10.026], [3.969, 5.614, 10.044], [-3.989, 5.615, 10.076], [-2.013, 1.418, 10.049], [-0.053, 5.755, 10.051], [-2.069, 7.146, 10.073], [-8.134, 9.576, 11.838], [-5.835, 8.69, 11.876], [0.006, 4.141, 11.92], [-10.17, 8.168, 12.043], [-2.143, 2.773, 12.102], [-2.123, 8.481, 12.149], [-4.117, 4.343, 12.219], [-7.95, 4.633, 12.28], [-2.408, 6.584, 14.085], [-5.508, 7.745, 14.214], [0.487, 5.01, 14.225], [-8.409, 9.364, 14.301], [-1.904, 3.991, 14.232], [-7.681, 6.575, 14.436], [-4.613, 5.309, 14.556], [1.45, 2.403, 14.574], [-0.864, 1.55, 14.924], [-9.938, 5.722, 14.976], [-6.863, 4.302, 15.063], [-3.928, 2.917, 15.052], [-0.722, 6.407, 15.899], [-3.686, 7.779, 15.917], [2.34, 5.004, 15.909], [-6.638, 9.238, 15.983], [-3.014, 5.03, 16.366], [-0.071, 3.622, 16.337], [-8.938, 7.786, 16.334], [-6.051, 6.416, 16.389], [-2.337, 2.243, 16.843], [0.618, 0.796, 16.882], [-8.43, 5.022, 16.912], [-5.403, 3.626, 16.966], [-8.214, 9.845, 17.74], [0.815, 5.631, 17.713], [-2.2, 7.007, 17.764], [-5.176, 8.408, 17.782], [1.654, 3.326, 18.402], [-1.312, 4.728, 18.463], [-4.349, 6.132, 18.499], [-7.335, 7.548, 18.475], [-0.539, 2.364, 18.472], [-3.52, 3.783, 18.501], [-6.573, 5.198, 18.521], [-9.574, 6.642, 18.473], [2.736, 5.869, 19.193], [-0.282, 7.302, 19.203], [-3.254, 8.693, 19.231], [-6.282, 10.143, 19.171], [1.992, 3.888, 20.777], [-0.994, 5.324, 20.818], [-4.011, 6.724, 20.839], [-7.01, 8.166, 20.814], [-9.255, 7.022, 20.866], [-0.254, 2.791, 20.862], [-3.231, 4.189, 20.901], [-6.27, 5.633, 20.896], [-11.514, 5.931, 20.924], [-2.491, 1.656, 20.944], [-5.476, 3.092, 20.986], [-8.514, 4.49, 20.949], [-8.257, 9.638, 22.533], [0.81, 5.355, 22.559], [-2.207, 6.788, 22.57], [-5.23, 8.189, 22.592], [-8.951, 7.458, 23.24], [0.035, 3.198, 23.26], [-2.946, 4.618, 23.29], [-5.95, 6.014, 23.288], [-11.176, 6.525, 23.264], [-2.173, 2.254, 23.299], [-5.138, 3.654, 23.361], [-8.19, 5.109, 23.287], [2.728, 5.65, 23.998], [-0.286, 7.025, 24.051], [-3.297, 8.488, 24.022], [-6.334, 9.926, 23.98]]}}, {"contact_face": "(001)", "contact_strains_percent": [5.3, -6.5], "area_angstrom2": 45.6, "formula": "As20Ge52V26", "electron_barrier_eV": 0.75, "hole_barrier_eV": -0.1, "interface_energy_J_per_m2": 0.66, "k_mesh": [4, 4, 1], "largest_force_eV_per_angstrom": 0.08, "relaxation_settled": true, "thickest_mixed_layer_angstrom": 0.0, "contact_atoms": 46, "contact_atoms_over_3.6_angstrom_from_the_semiconductors": 34, "structure_from_the_learned_potential": {"lattice_angstrom": [[4.013, 5.676, 0.0], [-4.013, 5.676, 0.0], [-1.068, 0.538, 41.869]], "species": ["V", "V", "V", "V", "V", "V", "As", "As", "V", "V", "As", "As", "Ge", "Ge", "Ge", "Ge", "Ge", "Ge", "Ge", "Ge", "Ge", "Ge", "Ge", "Ge", "Ge", "Ge", "Ge", "Ge", "Ge", "Ge", "Ge", "Ge", "Ge", "Ge", "Ge", "Ge", "Ge", "Ge", "Ge", "Ge", "Ge", "Ge", "Ge", "Ge", "Ge", "Ge", "Ge", "Ge", "Ge", "Ge", "Ge", "Ge", "Ge", "Ge", "Ge", "Ge", "Ge", "Ge", "Ge", "Ge", "Ge", "Ge", "Ge", "Ge", "As", "As", "V", "V", "As", "As", "V", "V", "V", "V", "V", "V", "As", "As", "V", "V", "As", "As", "V", "V", "As", "As", "V", "V", "As", "As", "V", "V", "As", "As", "V", "V", "As", "As"], "cartesian_positions_angstrom": [[1.541, 6.973, -16.918], [-0.469, 9.831, -16.874], [0.16, 1.241, -16.411], [-1.745, 3.924, -16.384], [0.858, 3.891, -15.967], [-1.197, 6.77, -15.96], [0.455, 8.338, -15.052], [2.45, 5.529, -15.011], [-3.155, 5.185, -14.6], [-1.141, 2.299, -14.517], [-0.649, 4.934, -14.227], [1.339, 2.025, -14.174], [0.215, 10.01, -12.228], [2.009, 8.283, -12.097], [2.104, 3.054, -12.007], [-0.088, 4.17, -11.877], [0.022, 11.296, -10.114], [-2.048, 7.151, -10.086], [2.036, 7.04, -10.016], [-0.041, 5.75, -10.002], [2.013, 8.493, -8.034], [0.02, 9.938, -8.051], [2.003, 2.853, -8.04], [-0.015, 4.27, -8.034], [-2.007, 7.095, -6.02], [2.007, 7.095, -6.02], [-4.013, 5.676, -6.02], [0.0, 5.676, -6.02], [0.0, 9.932, -4.013], [0.0, 4.257, -4.013], [-2.007, 8.514, -4.013], [-2.007, 2.838, -4.013], [-2.007, 7.095, -2.007], [2.007, 7.095, -2.007], [-4.013, 5.676, -2.007], [0.0, 5.676, -2.007], [0.0, 9.932, 0.0], [0.0, 4.257, 0.0], [-2.007, 8.514, 0.0], [-2.007, 2.838, 0.0], [-2.007, 7.095, 2.007], [2.007, 7.095, 2.007], [-4.013, 5.676, 2.007], [0.0, 5.676, 2.007], [0.0, 9.932, 4.013], [0.0, 4.257, 4.013], [-2.007, 8.514, 4.013], [-2.007, 2.838, 4.013], [-2.007, 7.095, 6.02], [2.007, 7.095, 6.02], [-4.013, 5.676, 6.02], [0.0, 5.676, 6.02], [-0.005, 9.952, 8.03], [0.008, 4.242, 8.042], [-1.987, 8.498, 8.033], [1.99, 8.51, 8.052], [-1.964, 7.012, 9.998], [3.986, 5.728, 10.01], [0.048, 5.619, 10.088], [1.99, 7.152, 10.118], [-1.911, 8.591, 11.869], [-0.083, 4.043, 12.016], [-0.002, 10.155, 12.082], [1.802, 8.443, 12.233], [0.709, 5.086, 14.173], [-1.316, 7.863, 14.225], [3.191, 4.827, 14.519], [1.18, 7.601, 14.621], [-0.401, 1.59, 15.007], [-2.419, 4.458, 15.046], [-0.767, 6.04, 15.954], [1.191, 3.23, 15.968], [-0.242, 8.904, 16.385], [1.894, 5.87, 16.414], [-1.503, 2.96, 16.873], [-3.5, 5.822, 16.919], [-1.8, 7.471, 17.741], [0.186, 4.603, 17.791], [2.502, 4.254, 18.471], [0.502, 7.077, 18.414], [2.88, 6.741, 18.523], [0.879, 9.564, 18.518], [0.51, 2.613, 19.273], [-1.543, 5.519, 19.254], [2.022, 4.031, 20.876], [0.03, 6.889, 20.834], [0.49, 9.513, 20.938], [2.5, 6.652, 20.933], [-3.056, 6.444, 21.03], [-1.043, 3.624, 20.995], [-1.482, 7.813, 22.613], [0.472, 5.052, 22.598], [0.1, 9.444, 23.354], [2.121, 6.595, 23.345], [-3.527, 6.248, 23.444], [-1.525, 3.416, 23.4], [0.79, 3.048, 24.07], [-1.228, 5.865, 24.133]]}, "structure_relaxed_in_r2scan": {"lattice_angstrom": [[4.013, 5.676, 0.0], [-4.013, 5.676, 0.0], [-1.121, 0.481, 41.82]], "species": ["V", "V", "V", "V", "V", "V", "As", "As", "V", "V", "As", "As", "Ge", "Ge", "Ge", "Ge", "Ge", "Ge", "Ge", "Ge", "Ge", "Ge", "Ge", "Ge", "Ge", "Ge", "Ge", "Ge", "Ge", "Ge", "Ge", "Ge", "Ge", "Ge", "Ge", "Ge", "Ge", "Ge", "Ge", "Ge", "Ge", "Ge", "Ge", "Ge", "Ge", "Ge", "Ge", "Ge", "Ge", "Ge", "Ge", "Ge", "Ge", "Ge", "Ge", "Ge", "Ge", "Ge", "Ge", "Ge", "Ge", "Ge", "Ge", "Ge", "As", "As", "V", "V", "As", "As", "V", "V", "V", "V", "V", "V", "As", "As", "V", "V", "As", "As", "V", "V", "As", "As", "V", "V", "As", "As", "V", "V", "As", "As", "V", "V", "As", "As"], "cartesian_positions_angstrom": [[1.589, 6.959, -16.886], [-0.404, 9.89, -16.814], [0.182, 1.24, -16.352], [-1.685, 3.885, -16.323], [0.875, 3.938, -15.921], [-1.153, 6.742, -15.901], [0.486, 8.338, -15.003], [2.461, 5.551, -14.929], [-3.17, 5.205, -14.584], [-1.145, 2.294, -14.441], [-0.644, 4.948, -14.186], [1.352, 2.04, -14.152], [0.205, 10.005, -12.221], [1.981, 8.264, -12.05], [2.084, 3.046, -11.976], [-0.112, 4.152, -11.829], [0.0, 11.281, -10.086], [-2.07, 7.133, -10.056], [2.023, 7.024, -9.976], [-0.057, 5.749, -9.966], [2.004, 8.489, -8.018], [0.018, 9.934, -8.041], [2.002, 2.855, -8.033], [-0.023, 4.256, -8.017], [-2.007, 7.095, -6.02], [2.007, 7.095, -6.02], [-4.013, 5.676, -6.02], [0.0, 5.676, -6.02], [0.0, 9.932, -4.013], [0.0, 4.257, -4.013], [-2.007, 8.514, -4.013], [-2.007, 2.838, -4.013], [-2.007, 7.095, -2.007], [2.007, 7.095, -2.007], [-4.013, 5.676, -2.007], [0.0, 5.676, -2.007], [0.0, 9.932, 0.0], [0.0, 4.257, 0.0], [-2.007, 8.514, 0.0], [-2.007, 2.838, 0.0], [-2.007, 7.095, 2.007], [2.007, 7.095, 2.007], [-4.013, 5.676, 2.007], [0.0, 5.676, 2.007], [0.0, 9.932, 4.013], [0.0, 4.257, 4.013], [-2.007, 8.514, 4.013], [-2.007, 2.838, 4.013], [-2.007, 7.095, 6.02], [2.007, 7.095, 6.02], [-4.013, 5.676, 6.02], [0.0, 5.676, 6.02], [0.005, 9.958, 8.02], [0.01, 4.243, 8.036], [-1.98, 8.513, 8.018], [1.994, 8.515, 8.043], [-1.946, 7.021, 9.967], [4.002, 5.746, 9.98], [0.073, 5.643, 10.06], [2.016, 7.172, 10.093], [-1.88, 8.616, 11.828], [-0.054, 4.064, 11.989], [0.03, 10.183, 12.056], [1.823, 8.458, 12.228], [0.714, 5.092, 14.157], [-1.305, 7.867, 14.198], [3.208, 4.856, 14.466], [1.218, 7.596, 14.604], [-0.395, 1.593, 14.948], [-2.436, 4.477, 15.015], [-0.793, 6.073, 15.916], [1.196, 3.206, 15.936], [-0.261, 8.932, 16.339], [1.884, 5.901, 16.37], [-1.542, 2.931, 16.829], [-3.532, 5.859, 16.901], [-1.796, 7.491, 17.704], [0.171, 4.612, 17.706], [2.467, 4.264, 18.477], [0.48, 7.051, 18.43], [2.87, 6.749, 18.508], [0.86, 9.573, 18.484], [0.511, 2.647, 19.203], [-1.519, 5.517, 19.202], [1.998, 4.009, 20.886], [-0.0, 6.858, 20.855], [0.476, 9.492, 20.921], [2.482, 6.648, 20.919], [-3.06, 6.445, 20.982], [-1.048, 3.617, 20.954], [-1.543, 7.782, 22.636], [0.438, 4.98, 22.636], [0.087, 9.403, 23.353], [2.094, 6.554, 23.329], [-3.543, 6.246, 23.406], [-1.52, 3.363, 23.362], [0.776, 3.01, 24.129], [-1.268, 5.809, 24.134]]}}], "notes_on_the_results": {"notes": ["at hole barriers under 0.02 eV the Fermi level is inside r²SCAN's own valence band, whose holes may hold the barrier up", "the search could add or remove atoms at the chemical potentials given, as if from a reservoir, and the interface energy includes what that gained; had the two crystals been their only source, with pure elements left over, the same cells would give 1.03 J/m², or less if those elements reacted in turn"]}, "run_times": ["structure search with the learned potential PET-MAD, 4 runs (98 to 245 atoms): 934 to 1,925 s each on 16 vCPUs (AMD EPYC).", "r²SCAN relaxation in our DFT code, 2 runs (196 to 245 atoms): 241 to 438 s each on 60 vCPUs (AMD EPYC, Intel Xeon).", "r²SCAN single point in our DFT code (245 atoms): 1,773 s on 60 vCPUs (Intel Xeon).", "r²SCAN relaxation in our DFT code, 2 runs (98 to 180 atoms): 387 to 588 s each on 16 vCPUs (Intel Xeon).", "r²SCAN single point in our DFT code, 2 runs (180 to 196 atoms): 159 to 310 s each on 60 vCPUs (Intel Xeon).", "r²SCAN single point in our DFT code (98 atoms): 137 s on 16 vCPUs (Intel Xeon)."]}